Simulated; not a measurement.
{"formula": "CsSnSbF6", "space_group": "P3", "property": "relaxed structure and formation energy", "method": {"name": "r²SCAN", "program": "dft", "known_error": "On oxides and halides in our tests, it missed measured formation enthalpies by 0.07 eV per atom and volumes by 1% on average. Its competing phases and elements may have used any of our builds. Put on one zero, their energies agreed within 0.13 meV per atom in nine of ten, but about one magnetic run in fifty ended in another state."}, "notes": ["A learned potential took the relaxation's first steps, and DFT finished it. No distortion of lower symmetry was looked for, except any that an order of spins or orbitals brings, so the crystal may be unstable against one.", "The values with spin–orbit coupling rest on a further run, with no atom moved. All the others leave it out.", "The hull is built from a list of measured and predicted phases of these elements, in the same method. Most of those were relaxed by a learned potential and then loosely by DFT, which in a few left the potential's cell as it was.", "A label such as F1 counts that element's sites, in the structure's order.", "Our list of phases has no other structure of this formula, so none was compared.", "The gap of a halide in r²SCAN is typically 25 to 35% too narrow, by our tests."], "values": {"formation_energy_eV_per_atom": -2.62, "energy_above_hull_meV_per_atom": 29, "cohesive_energy_eV_per_atom": 3.93, "band_gap_eV": 4.62, "gap_is_direct": false, "least_direct_gap_eV": 5.19, "density_g_per_cm3": 4.37, "volume_Å3_per_atom": 20.57, "magnetic_order": "none", "formation_energy_with_spin_orbit_eV_per_atom": -2.611, "band_gap_with_spin_orbit_eV": 4.57, "least_direct_gap_with_spin_orbit_eV": 5.12, "dimensions_of_bonding": 3, "is_polar": true, "nearest_neighbours_Å": {"Sb–F": 1.97, "Sn–F": 2.08, "Cs–F": 2.99}, "neighbours": {"Cs": "6 F (3 at 2.99 and 3 at 3.03 Å) [CsF₆ octahedron, angles 78 to 104°; 3 more F at 3.80 Å]", "Sn": "3 F at 2.08 Å [SnF₃ trigonal pyramid]", "Sb": "6 F (3 at 1.97 and 3 at 2.50 Å) [SbF₃ trigonal pyramid]", "F1": "1 Sn at 2.08 Å, 1 Sb at 2.50 Å (Sn–F–Sb 119°) and 1 Cs at 2.99 Å", "F2": "1 Sb at 1.97 Å and 1 Cs at 3.03 Å"}, "shortest_distances_of_other_pairs_Å": {"Sn–Sb": 3.94}, "lowest_mixture_of_other_formulas": [{"formula": "Cs2SnF6", "space_group": "P-3m1", "share_of_atoms": 0.417, "formation_energy_eV_per_atom": -3.016, "structure_is_from": "the Materials Project"}, {"formula": "CsSb4F13", "space_group": "I-4", "share_of_atoms": 0.333, "formation_energy_eV_per_atom": -2.587, "structure_is_by_analogy": true}, {"formula": "Sn7F16", "space_group": "C2/c", "share_of_atoms": 0.213, "formation_energy_eV_per_atom": -2.487, "structure_is_by_analogy": true}, {"formula": "Sb", "share_of_atoms": 0.037}], "energy_above_that_mixture_meV_per_atom": 29}, "structure": {"cell": {"a": 6.679, "c": 4.792}, "sites": [["Cs", "1a", 0, 0, 0], ["Sn", "1b", "1/3", "2/3", 0.4701], ["Sb", "1c", "2/3", "1/3", 0.6379], ["F", "3d", 0.0747, 0.4389, 0.7385], ["F", "3d", 0.408, 0.2702, 0.3865]], "relaxed_in": "r²SCAN", "before_relaxation": {"source": "a calculated one from the Alexandria database", "space_group": "P3", "cell": {"a": 6.772, "c": 4.889}, "sites": [["Cs", "1a", 0, 0, 0], ["Sn", "1b", "1/3", "2/3", 0.4801], ["Sb", "1c", "2/3", "1/3", 0.62], ["F", "3d", 0.0664, 0.4366, 0.7437], ["F", "3d", 0.407, 0.2734, 0.3715]]}}, "notes_on_the_results": {"notes": ["Through its 3 F, Sn shares corners with 3 Sb. Through its 6 F, Sb shares corners with 3 Sn. That count leaves out Cs.", "The formation energy is relative to bcc Cs, grey Sn, rhombohedral Sb and F₂ molecules.", "No moments survive from a start with parallel spins.", "The band gap is indirect, from A to K. The least direct gap lies at a point near k = (0.67, −0.33, 0.01). Here k is in the reciprocal axes of the conventional cell."]}, "run_times": {"relaxation_and_ground_state": ["The learned potential PET-MAD, first guess at the structure, which DFT may not use (9 atoms): 19 s on 4 vCPUs (AMD EPYC).", "r²SCAN single point, 3 runs (9 atoms): from 5 s (36 k-points) to 21 s (243 k-points) on 4 vCPUs (Intel Xeon), summing to 39 s.", "r²SCAN relaxation (9 atoms, 48 k-points, 8 steps): 16 s on 4 vCPUs (Intel Xeon).", "r²SCAN single point with band energies, 2 runs (9 atoms, 48 k-points): 7 s (bands at 18 k-points) and 14 s (bands at 64 k-points) on 4 vCPUs (Intel Xeon).", "r²SCAN+SOC single point with band energies (9 atoms, 36 k-points, bands at 11 k-points): 13 s on 4 vCPUs (Intel Xeon).", "Together these used 7.2 vCPU-minutes."]}}